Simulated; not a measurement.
{"formula": "Cs4H2S", "space_group": "I-42d", "property": "orbital make-up of the electronic states", "method": {"name": "r²SCAN+rVV10, with Löwdin's projections of the states", "program": "our DFT code", "known_error": "In our tests on 61 crystals, our DFT code and VASP agreed within 0.05 eV on a centre and 1 point on a share nine times in ten, but another choice of orbitals often changes a share by 10 to 60% of itself, and typically moves a centre by 0.1 eV, or by 0.3 for an early metal's d and 0.7 for a metal's p."}, "notes": ["Our DFT code projects the states on free atoms' orbitals, made orthogonal by Löwdin's method, and our own script averages over energy, so counts and shares are approximate.", "A shell's centre is the mean energy of the middle 80% of its filled states, over all its element's atoms, and its marks are the means around their 10% and 90% points. Its count includes its share of the bonds, so a formally empty shell has one too.", "Energies are from the valence-band top, and states are counted down to −12 eV, or −17 for Cs 5p and S 3p. A shell may have gaps between its marks, so its centre is a mean and needn't be a level. Weight in a distant band can pull a mark far out, and the centre too.", "The shares of the highest filled and the lowest empty state are means over any states that are degenerate with them. Those within 0.3 eV can differ, since a flatter band nearby can outweigh that state.", "The empty d shell of Cs isn't projected on, so the other atoms' shares take in part of that weight.", "These states are calculated without spin–orbit coupling, which would split Cs 5p.", "The remaining notes are on the crystal's structure and ground state.", "The gap in r²SCAN+rVV10 is typically 20 to 30% too narrow, by our tests."], "caution": "Some of these results are doubtful; see the notes after them.", "structure": {"cell": {"a": 9.99, "c": 9.739}, "sites": [["Cs", "16e", 0.0636, 0.1793, 0.3109], ["H", "8d", 0.3784, 0.25, 0.125], ["S", "4a", 0, 0, 0]], "relaxed_in": "r²SCAN+rVV10", "starting_structure": "a calculated one from the Alexandria database"}, "values": {"filled_shells": {"Cs 5p": {"electrons_per_atom": 6.0, "centre_eV": -8.51, "lower_mark_eV": -9.1, "upper_mark_eV": -8.0}, "H 1s": {"electrons_per_atom": 1.6, "centre_eV": -0.8, "lower_mark_eV": -1.1, "upper_mark_eV": -0.4}, "S 3p": {"electrons_per_atom": 5.5, "centre_eV": -0.29, "lower_mark_eV": -0.7, "upper_mark_eV": -0.2}}, "shares_within_0.3_eV_of_the_valence_band_top_percent": {"S 3p": 82, "H 1s": 9, "the rest": 10}, "shares_within_0.3_eV_of_the_conduction_band_bottom_percent": {"H 1s": 2, "S 3p": 1, "the rest": 97}, "shares_of_the_highest_filled_state_percent": {"S 3p": 80, "H 1s": 12, "the rest": 8}, "shares_of_the_lowest_empty_state_percent": {"H 1s": 1, "the rest": 99}}, "ground_state": {"method": "r²SCAN+rVV10", "program": "our DFT code", "energy_above_hull_meV_per_atom": 26, "magnetic_order": "none"}, "notes_on_the_results": {"notes": ["The highest energy at which Cs 5p holds most of the states is −7.86 eV, and the next band begins 6.55 eV above that.", "The rest of the states lies in shells that aren't named, such as most elements' outer s, or in no orbital, as between the atoms. At the conduction-band bottom it is so large that the named shells are a poor description. Most metals' empty p shells aren't projected on, so their neighbours' counts and shares take in part of that weight.", "The remaining notes are on the crystal's structure and ground state.", "The crystal's relaxation moved far from the starting structure."]}, "run_times": {"this_property": ["Our DFT code, r²SCAN+rVV10 single point with density of states (14 atoms, 4×4×4 k-mesh, 8×8×8 k-mesh for the density of states): 26 s on 16 vCPUs (AMD EPYC)."]}}